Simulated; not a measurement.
{"formula": "Yb2Cu2Al", "space_group": "Immm", "property": "relaxed structure and formation energy", "method": {"name": "r²SCAN", "program": "our DFT code", "known_error": "On alloys and other crystals with few anions or none in our tests, it missed measured formation enthalpies by 0.05 eV per atom and volumes by 1.5% on average. Its competing phases and elements may have used any of our builds. Put on one zero, their energies agreed within 0.13 meV per atom in nine of ten, but about one magnetic run in fifty ended in another state."}, "notes": ["A learned potential took the relaxation's first steps, and DFT finished it. No distortion of lower symmetry was looked for, except any that an order of spins or orbitals brings, so the crystal may be unstable against one.", "The hull is built from a list of measured and predicted phases of these elements, in the same method. Most of those were relaxed by a learned potential and then loosely by DFT, which in a few left the potential's cell as it was.", "In our tests the cohesive energies of 22 transition metals missed by 0.4 eV per atom on average, and a compound carries its elements' errors in proportion.", "The states at the Fermi level are averaged over about 0.1 eV.", "The formation energy is relative to fcc Yb, fcc Cu and fcc Al.", "r²SCAN binds trivalent Yb too weakly, by about 0.6 eV for each Yb atom beyond its usual error, and divalent YbCl₂ by 0.4, in our tests against measurement. It also puts Yb's filled 4f levels too high, which narrows the gap of a compound of divalent Yb or closes it."], "structure": {"cell": {"a": 4.219, "b": 5.43, "c": 8.583}, "sites": [["Yb", "4i", 0, 0, 0.299], ["Cu", "4g", 0, 0.2673, 0], ["Al", "2b", 0, 0.5, 0.5]], "relaxed_in": "r²SCAN", "before_relaxation": {"source": "a calculated one from the Alexandria database", "space_group": "Immm", "cell": {"a": 4.266, "b": 5.476, "c": 8.673}, "sites": [["Yb", "4i", 0, 0, 0.2998], ["Cu", "4g", 0, 0.2645, 0], ["Al", "2b", 0, 0.5, 0.5]]}}, "values": {"formation_energy_eV_per_atom": -0.349, "energy_above_hull_meV_per_atom": 0, "cohesive_energy_eV_per_atom": 3.43, "band_gap_eV": 0.0, "states_at_fermi_level_per_eV_per_atom": 0.85, "unenhanced_sommerfeld_coefficient_mJ_per_K2_per_mol_of_atoms": 2.0, "density_g_per_cm3": 8.45, "volume_Å3_per_atom": 19.66, "magnetic_order": "none", "formation_energy_with_spin_orbit_eV_per_atom": -0.367, "band_gap_with_spin_orbit_eV": 0.0, "states_at_fermi_level_with_spin_orbit_per_eV_per_atom": null, "dimensions_of_bonding": 3, "is_polar": false, "nearest_neighbours_Å": {"Cu–Cu": 2.53, "Cu–Al": 2.56, "Yb–Cu": 2.95}, "neighbours": {"Yb": "6 Cu (2 at 2.95 and 4 at 3.00 Å), 4 Al (2 at 3.22 and 2 at 3.32 Å) and 5 Yb (1 at 3.45 and 4 at 3.54 Å)", "Cu": "2 Cu at 2.53 and 2.90 Å, 2 Al at 2.56 Å and 6 Yb (2 at 2.95 and 4 at 3.00 Å)", "Al": "4 Cu at 2.56 Å and 8 Yb (4 at 3.22 and 4 at 3.32 Å) [icosahedron]"}, "lowest_mixture_of_other_formulas": [{"formula": "YbCuAl", "space_group": "Pnma", "share_of_atoms": 0.6, "formation_energy_eV_per_atom": -0.39, "structure_is_by_analogy": true}, {"formula": "YbCu", "space_group": "Pnma", "share_of_atoms": 0.4, "formation_energy_eV_per_atom": -0.226}], "energy_above_that_mixture_meV_per_atom": -24}, "notes_on_the_results": {"notes": ["The values with spin–orbit coupling rest on a further run, with no atom moved. All the others leave it out. In our tests on six compounds, our DFT code and VASP differed by 0.01 eV per atom on average in the coupling's effect on the formation energy. The states vary steeply with energy near the Fermi level, so their average can be far from the density at that level itself.", "Learned potentials relaxed some other structures of this formula and put them higher, and DFT didn't calculate them. The nearest is in space group P4/mbm, and is estimated to lie about 70 meV per atom higher.", "The relaxed crystal is itself among the listed phases, one from Alexandria.", "No lower state came from starting with parallel or opposed spins."]}, "run_times": {"relaxation_and_ground_state": ["The learned potential PET-MAD, first guess at the structure, which DFT may not use (5 atoms): 9 s on 4 vCPUs (Intel Xeon).", "Our DFT code, r²SCAN single point, 9 runs: from 5 s (5 atoms, 320 k-points, light settings) to 14 s (10 atoms, 160 k-points, spin-polarised, light settings) on 4 vCPUs (AMD EPYC), summing to 72 s.", "Our DFT code, r²SCAN single point, 2 runs (10 atoms, 216 k-points, spin-polarised, light settings): 15 s each on 16 vCPUs (Intel Xeon).", "Our DFT code, r²SCAN relaxation, 2 runs (5 atoms, 432 k-points): 7 s (2 steps) and 11 s (6 steps) on 4 vCPUs (AMD EPYC).", "Our DFT code, r²SCAN single point (5 atoms, 320 k-points, spin-polarised, light settings): 13 s on 4 vCPUs (AMD EPYC).", "Our DFT code, r²SCAN single point with band energies (5 atoms, 480 k-points, bands at 331 k-points): 11 s on 4 vCPUs (AMD EPYC).", "Our DFT code, r²SCAN single point with density of states (5 atoms, 245 k-points, 1,960-point k-mesh for the density of states): 10 s on 4 vCPUs (AMD EPYC).", "Our DFT code, r²SCAN+SOC single point with density of states (5 atoms, 245 k-points, 1,960-point k-mesh for the density of states): 31 s on 16 vCPUs (Intel Xeon).", "Together these used 25 vCPU-minutes."]}}